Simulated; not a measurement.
{"formula": "Cs2ThI6", "space_group": "Fm-3m", "property": "spin–orbit splittings at the band edges", "method": {"name": "r²SCAN with spin–orbit coupling", "program": "dft", "known_error": "In our tests on 11 semiconductors with no atom heavier than tellurium, r²SCAN's split-off energies were typically 5% under the measured ones (in Carrier and Wei, arXiv:cond-mat/0403409), while its gaps are usually too narrow, and its spin splittings have had only one test against measurement (Sakano et al., arXiv:1205.3005)."}, "notes": ["The bands, and so the gap, were made self-consistent with spin–orbit coupling, with no atom moved.", "The crystal has an inversion, which with time reversal keeps every level twofold, so no band's spins are split.", "The remaining notes are on the crystal's structure and ground state.", "The gap of a halide in r²SCAN+rVV10 is typically 25 to 35% too narrow, by our tests.", "With spin–orbit coupling a gap in r²SCAN+rVV10 is usually too narrow, so it needn't be nearer the real one than the gap without."], "caution": "Some of these results are doubtful; see the notes after them.", "structure": {"cell": {"a": 11.944}, "sites": [["Cs", "8c", 0.25, 0.25, 0.25], ["Th", "4a", 0, 0, 0], ["I", "24e", 0.256, 0, 0]], "relaxed_in": "r²SCAN+rVV10", "starting_structure": "a calculated one from the Open Quantum Materials Database"}, "values": {"r²SCAN_gap_without_the_coupling_eV": 3.45, "r²SCAN_gap_with_the_coupling_eV": 3.19, "valence_top_at": "Γ", "conduction_bottom_at": "Γ", "valence_spin_splitting_meV": 0, "valence_spin_splitting_coefficient_α_eV_Å": 0, "conduction_spin_splitting_meV": 0, "conduction_spin_splitting_coefficient_α_eV_Å": 0}, "ground_state": {"method": "r²SCAN+rVV10", "program": "dft", "energy_above_hull_meV_per_atom": 0, "magnetic_order": "none"}, "notes_on_the_results": {"notes": ["Without the coupling, the valence edge at Γ is a threefold level. With it, the second pair of levels there lies under 1 meV lower than the first, and the third 194 meV lower. The closest fit to one threefold level has a split-off energy of 194 meV. That doesn't count as a value, since without the coupling another level lies 323 meV lower, and the coupling here may be strong enough to mingle the two.", "Without the coupling, the conduction edge isn't a threefold level that lies clear of the other bands, so it gets no split-off energy."]}, "run_times": {"this_property": ["r²SCAN single point, 2 runs (9 atoms): 9 s (3×3×3 k-mesh) and 14 s (5×5×5 k-mesh) on 4 vCPUs (Intel Xeon).", "r²SCAN single point with band energies, 3 runs (9 atoms, 3×3×3 k-mesh): from 7 s (bands at 5 k-points) to 22 s (bands at 22 k-points) on 4 vCPUs (Intel Xeon), summing to 41 s.", "r²SCAN+SOC single point with band energies (9 atoms, 3×3×3 k-mesh, with a search for the band edges over many further k-points): 5 s on 16 vCPUs (AMD EPYC).", "Together these used 5.6 vCPU-minutes."]}}